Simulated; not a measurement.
{"material": "amorphous SiO₂/largely crystalline HfO₂ with an oxide layer of 75% Li and 25% W", "family": "dipole layers between amorphous silica and largely crystalline hafnia", "design": {"dopant": "Li", "codopant": "W", "share": 25}, "added_cations_1e14_per_cm2": {"Li": 5.44, "W": 1.81}, "method": "Learned potentials made this structure. NEP89 quenched the two films, and PET-MAD relaxed them, and then, with every mass set to 25 u, melted the middle of the stack at 5000 K, held it at 3200 K for 4.5 ps, cooled it to 1400 K in 9 ps and then to 100 K, and relaxed it. r²SCAN at 500 eV (PAW, Γ point, dipole correction) then relaxed it for up to 12 steps, towards 0.12 eV/Å. Atoms tagged 0 stayed where the potentials put them, and those tagged 2 moved as one body. The undoped stacks' and crystalline oxides' values were calculated beforehand in the DFT code, with the same PAW files. A threshold shift is the vacuum step of a blank, which is the same stack with a layer of HfO₂, less this stack's.", "check_against_measurements": "This method missed its check: for six elements, differences between mean shifts were 0.32 V off, where 0.25 was allowed and predicting no change gives 0.44. That supports a large change's direction, and not its size. The other quantities are unchecked. No measured shift was compared for Li. No measured shift was compared for W.", "limits": "There is no silicon channel, gate metal or fixed charge, and the layer was put at the interface by hand. The potentials have no explicit long-range electrostatics. PET-MAD's energies favour large dipoles more than r²SCAN's do, so it probably exaggerates differences between layers. The slab's free faces can set its gap. The melt's height is fixed by an assumed volume for each oxide, which the added thickness mostly repeats.", "note": "This is one small glass. Its step scatters from glass to glass by 0.6 to 1.2 V, depending on the layer, so only the mean of many is a prediction. A state's shares are as the DFT code divides it among the atoms, and another division would give other shares.", "zero_of_the_shifts": "The blank only adds HfO₂ to HfO₂, which should shift nothing, yet its vacuum step lies 0.26 ± 0.05 V from that of the stack with no layer, for an unknown cause. So the zero of these shifts is unsure by about that much, and those from the blank were mostly more negative than the measured ones.", "threshold_shift_of_all_cells_V": {"mean": -0.741, "standard_error": 0.079, "cells": 127, "mean_from_the_stack_with_no_layer": -0.474}, "r2SCAN": {"vacuum_step_hafnia_less_silica_eV": -1.573, "slab_gap_eV": 2.641, "highest_filled_state_shares": {"Si": 0.0, "O": 0.92, "Hf": 0.04, "W": 0.0, "Li": 0.04}, "lowest_empty_state_shares": {"Si": 0.02, "O": 0.38, "Hf": 0.02, "W": 0.58, "Li": 0.0}, "threshold_shift_V": 0.177, "largest_force_left_eV_per_angstrom": 0.082, "dopants": {"Li": {"effective_coordination_number": 3.2, "oxygen_bond_angstrom": 1.899, "share_of_its_oxygens_on_Si": 0.47, "share_of_its_oxygens_on_Hf": 0.53}, "W": {"effective_coordination_number": 4.24, "oxygen_bond_angstrom": 1.806, "share_of_its_oxygens_on_Si": 0.33, "share_of_its_oxygens_on_Hf": 0.44}}, "Si_O_Si_bridges": 44, "oxygens_on_one_Si": 9, "O_O_bonds": 0}, "structure_from_the_learned_potentials": {"cell_angstrom": [10.5, 10.5, 28.0], "elements": "Si O O Si O O O O O O O O O O Si O O O O Si O Si O Si O O O Si O O Si O Si Si O O O O O Si O O Si Si Si Si Si O O O O O O Si Si O O O Si Si Si Si O O O O O O Si Si O O O O Hf O O Hf Hf O O Hf O O O O O Hf Hf O O Hf Hf O O Hf O O O O O Hf O O O Hf Hf Hf O O Hf O O O Hf O O O O O O O O Hf O Hf Hf Hf Hf O O O O O O O O Hf Hf Hf Hf O O O W O O W O Li Li Li O Li O O O O Li O Li", "tags": "10011111001101001000000010101101100110010001010000011001001111001111100122122122222111111222112121112121222112121222112211221121211122121222111111111111111111111", "positions_angstrom": [[5.508, 5.126, 9.78], [6.033, 1.217, 6.166], [3.886, 8.082, 8.481], [2.913, 3.403, 10.847], [2.181, 9.665, 10.594], [0.412, 6.648, 11.633], [0.032, 0.416, 9.342], [6.791, 4.166, 10.185], [4.447, 2.524, 7.892], [1.002, 2.716, 5.129], [2.045, 0.507, 13.791], [8.094, 2.22, 11.334], [8.086, 0.843, 7.851], [1.45, 7.56, 9.533], [3.244, 1.565, 8.422], [6.092, 9.52, 7.698], [3.171, 2.727, 12.314], [9.304, 9.105, 7.9], [6.905, 5.936, 5.894], [1.547, 9.244, 5.732], [5.449, 5.414, 8.144], [9.769, 4.477, 8.361], [0.288, 3.91, 7.261], [2.596, 6.413, 5.855], [6.596, 0.26, 12.156], [10.462, 9.365, 5.453], [8.282, 10.26, 10.258], [6.982, 0.121, 6.868], [3.348, 7.739, 14.557], [4.126, 4.321, 10.294], [2.14, 1.703, 5.743], [8.165, 7.659, 13.422], [2.307, 7.026, 13.518], [4.805, 9.402, 8.669], [7.857, 9.764, 5.799], [9.012, 3.292, 9.142], [2.66, 7.563, 11.997], [8.753, 5.523, 7.671], [1.642, 5.239, 5.257], [3.366, 1.456, 13.308], [5.622, 3.816, 5.993], [9.032, 7.354, 5.836], [8.516, 5.862, 6.107], [8.009, 0.651, 11.588], [4.952, 2.414, 6.341], [0.788, 10.448, 10.708], [9.152, 8.893, 6.265], [4.192, 6.049, 5.836], [2.104, 0.169, 5.191], [2.278, 7.878, 5.15], [9.487, 4.816, 5.246], [2.741, 2.107, 9.857], [0.09, 9.094, 11.452], [5.515, 5.344, 6.508], [2.284, 7.912, 8.233], [5.16, 9.574, 10.26], [2.138, 6.531, 7.41], [2.01, 1.713, 7.38], [9.06, 10.433, 8.818], [1.374, 8.055, 11.053], [0.238, 5.19, 10.953], [8.248, 3.605, 10.544], [3.814, 0.082, 8.259], [1.738, 9.137, 7.336], [0.099, 5.38, 9.374], [0.667, 1.178, 11.782], [5.692, 6.454, 10.608], [4.193, 0.316, 12.568], [5.301, 9.853, 11.875], [0.465, 4.179, 5.671], [3.65, 2.209, 5.394], [5.399, 8.446, 12.591], [7.274, 10.114, 22.805], [2.026, 3.103, 22.822], [4.829, 10.416, 17.456], [2.026, 10.107, 22.81], [4.469, 6.6, 22.871], [2.152, 8.308, 18.731], [5.898, 3.103, 21.331], [9.713, 3.107, 22.868], [7.273, 3.11, 22.798], [0.653, 10.108, 21.338], [9.715, 6.61, 22.862], [10.175, 4.826, 17.936], [1.536, 4.22, 11.118], [6.353, 6.907, 15.504], [6.684, 4.817, 17.556], [5.119, 3.337, 17.582], [5.169, 6.423, 17.37], [2.026, 6.61, 22.821], [4.469, 3.098, 22.866], [0.655, 3.109, 21.347], [1.807, 4.89, 18.516], [1.237, 8.752, 16.896], [10.038, 4.858, 21.053], [2.122, 9.272, 15.141], [2.062, 8.355, 20.859], [3.314, 10.009, 18.736], [6.075, 10.215, 19.247], [0.584, 1.239, 17.273], [7.31, 8.357, 20.854], [7.251, 8.414, 18.751], [10.036, 8.359, 21.047], [1.089, 6.651, 19.24], [2.065, 4.86, 20.866], [8.568, 8.358, 22.436], [3.318, 1.35, 22.444], [7.403, 1.403, 18.787], [5.936, 6.808, 19.201], [7.312, 4.865, 20.85], [2.027, 1.226, 18.707], [4.469, 10.1, 22.869], [8.516, 10.17, 18.353], [9.715, 10.108, 22.862], [8.565, 1.358, 22.433], [7.309, 1.358, 20.847], [0.75, 9.979, 19.129], [3.871, 4.661, 18.405], [10.037, 1.361, 21.049], [4.782, 1.351, 21.047], [5.996, 2.886, 19.29], [3.342, 7.135, 17.7], [4.787, 4.854, 21.056], [3.318, 8.35, 22.444], [8.65, 2.88, 18.666], [3.052, 4.134, 15.023], [8.565, 4.858, 22.436], [10.159, 9.999, 17.218], [5.899, 10.104, 21.336], [1.805, 4.419, 16.482], [3.697, 2.253, 14.67], [0.074, 10.321, 15.066], [2.062, 1.363, 20.859], [4.785, 8.352, 21.053], [9.29, 4.534, 11.429], [7.275, 6.609, 22.815], [8.738, 8.656, 16.143], [0.656, 6.608, 21.344], [5.904, 6.604, 21.341], [3.321, 4.851, 22.449], [8.336, 4.958, 18.73], [3.805, 10.004, 15.826], [2.401, 5.436, 13.683], [1.228, 3.063, 19.198], [8.086, 7.287, 15.151], [0.01, 2.542, 14.194], [0.991, 7.869, 14.0], [0.107, 0.956, 13.594], [8.981, 0.399, 12.902], [10.291, 2.925, 17.842], [6.719, 7.237, 11.936], [5.113, 8.178, 14.414], [4.628, 4.738, 15.954], [4.385, 7.521, 11.177], [8.526, 6.959, 18.504], [3.657, 1.847, 17.711], [6.204, 1.449, 17.117], [9.063, 5.869, 15.38], [0.04, 5.132, 16.158], [5.797, 8.546, 17.309], [9.942, 7.821, 12.798]]}, "structure_after_r2SCAN": {"cell_angstrom": [10.5, 10.5, 28.0], "elements": "Si O O Si O O O O O O O O O O Si O O O O Si O Si O Si O O O Si O O Si O Si Si O O O O O Si O O Si Si Si Si Si O O O O O O Si Si O O O Si Si Si Si O O O O O O Si Si O O O O Hf O O Hf Hf O O Hf O O O O O Hf Hf O O Hf Hf O O Hf O O O O O Hf O O O Hf Hf Hf O O Hf O O O Hf O O O O O O O O Hf O Hf Hf Hf Hf O O O O O O O O Hf Hf Hf Hf O O O W O O W O Li Li Li O Li O O O O Li O Li", "tags": "10011111001101001000000010101101100110010001010000011001001111001111100122122122222111111222112121112121222112121222112211221121211122121222111111111111111111111", "positions_angstrom": [[5.498, 5.13, 9.78], [6.033, 1.217, 6.166], [3.886, 8.082, 8.481], [2.901, 3.409, 10.841], [2.173, 9.684, 10.597], [0.412, 6.662, 11.625], [0.021, 0.429, 9.34], [6.782, 4.172, 10.191], [4.447, 2.524, 7.892], [1.002, 2.716, 5.129], [1.995, 0.541, 13.797], [8.116, 2.238, 11.336], [8.086, 0.843, 7.851], [1.453, 7.573, 9.534], [3.244, 1.565, 8.422], [6.092, 9.52, 7.698], [3.151, 2.738, 12.314], [9.304, 9.105, 7.9], [6.905, 5.936, 5.894], [1.547, 9.244, 5.732], [5.449, 5.414, 8.144], [9.769, 4.477, 8.361], [0.288, 3.91, 7.261], [2.596, 6.413, 5.855], [6.534, 0.351, 12.107], [10.462, 9.365, 5.453], [8.272, 10.269, 10.258], [6.982, 0.121, 6.868], [3.322, 7.772, 14.559], [4.12, 4.32, 10.292], [2.14, 1.703, 5.743], [8.146, 7.639, 13.411], [2.292, 7.058, 13.513], [4.805, 9.402, 8.669], [7.857, 9.764, 5.799], [9.006, 3.299, 9.142], [2.656, 7.589, 11.994], [8.753, 5.523, 7.671], [1.642, 5.239, 5.257], [3.329, 1.468, 13.311], [5.622, 3.816, 5.993], [9.032, 7.354, 5.836], [8.516, 5.862, 6.107], [7.981, 0.672, 11.578], [4.952, 2.414, 6.341], [0.78, 10.463, 10.706], [9.152, 8.893, 6.265], [4.192, 6.049, 5.836], [2.104, 0.169, 5.191], [2.278, 7.878, 5.15], [9.487, 4.816, 5.246], [2.737, 2.106, 9.858], [0.079, 9.107, 11.436], [5.515, 5.344, 6.508], [2.284, 7.912, 8.233], [5.144, 9.577, 10.259], [2.138, 6.531, 7.41], [2.01, 1.713, 7.38], [9.055, 10.433, 8.82], [1.372, 8.074, 11.05], [0.235, 5.206, 10.946], [8.246, 3.622, 10.543], [3.814, 0.082, 8.259], [1.738, 9.137, 7.336], [0.097, 5.385, 9.368], [0.634, 1.19, 11.781], [5.668, 6.462, 10.609], [4.138, 0.313, 12.571], [5.273, 9.885, 11.87], [0.465, 4.179, 5.671], [3.65, 2.209, 5.394], [5.406, 8.48, 12.588], [7.228, 10.124, 22.794], [1.98, 3.113, 22.811], [4.77, 10.432, 17.452], [1.98, 10.118, 22.799], [4.423, 6.61, 22.86], [2.097, 8.312, 18.71], [5.852, 3.113, 21.32], [9.667, 3.117, 22.857], [7.227, 3.12, 22.787], [0.607, 10.118, 21.327], [9.669, 6.62, 22.851], [10.124, 4.827, 17.915], [1.527, 4.226, 11.107], [6.314, 6.91, 15.494], [6.628, 4.823, 17.554], [5.067, 3.341, 17.563], [5.111, 6.428, 17.358], [1.979, 6.62, 22.81], [4.423, 3.108, 22.855], [0.609, 3.119, 21.336], [1.752, 4.903, 18.488], [1.185, 8.761, 16.882], [9.992, 4.868, 21.042], [2.072, 9.292, 15.137], [2.016, 8.366, 20.848], [3.254, 10.011, 18.726], [6.017, 10.229, 19.237], [0.532, 1.245, 17.265], [7.264, 8.367, 20.842], [7.196, 8.429, 18.735], [9.99, 8.369, 21.036], [1.041, 6.659, 19.231], [2.019, 4.87, 20.854], [8.522, 8.368, 22.424], [3.272, 1.36, 22.433], [7.347, 1.416, 18.778], [5.874, 6.823, 19.185], [7.266, 4.876, 20.838], [1.974, 1.238, 18.7], [4.422, 10.11, 22.858], [8.451, 10.182, 18.34], [9.669, 10.118, 22.85], [8.519, 1.368, 22.421], [7.262, 1.369, 20.836], [0.687, 9.979, 19.119], [3.819, 4.675, 18.379], [9.991, 1.371, 21.037], [4.736, 1.361, 21.036], [5.932, 2.896, 19.276], [3.276, 7.136, 17.68], [4.741, 4.864, 21.045], [3.271, 8.36, 22.433], [8.599, 2.889, 18.692], [3.018, 4.146, 14.995], [8.519, 4.868, 22.425], [10.108, 10.005, 17.22], [5.853, 10.114, 21.325], [1.775, 4.401, 16.454], [3.689, 2.262, 14.67], [0.019, 10.339, 15.063], [2.015, 1.373, 20.848], [4.739, 8.362, 21.042], [9.282, 4.562, 11.42], [7.229, 6.619, 22.804], [8.7, 8.639, 16.141], [0.61, 6.619, 21.333], [5.858, 6.614, 21.33], [3.274, 4.861, 22.438], [8.282, 4.968, 18.715], [3.748, 10.028, 15.822], [2.377, 5.468, 13.678], [1.187, 3.074, 19.184], [8.053, 7.271, 15.143], [-0.09, 2.549, 14.179], [0.966, 7.9, 13.973], [0.052, 0.961, 13.586], [8.933, 0.372, 12.896], [10.23, 2.918, 17.868], [6.703, 7.245, 11.943], [5.093, 8.222, 14.414], [4.576, 4.745, 15.933], [4.376, 7.558, 11.167], [8.476, 6.968, 18.541], [3.606, 1.849, 17.724], [6.15, 1.461, 17.11], [9.008, 5.842, 15.393], [-0.032, 5.0, 16.108], [5.745, 8.56, 17.297], [9.916, 7.843, 12.772]]}, "run_times": ["melt and quench of 2 cells with the learned potential PET-MAD, 64 runs (161 atoms): 2,930 to 5,419 s each on 4 vCPUs (AMD EPYC, Intel Xeon).", "r²SCAN relaxation, 127 runs (161 atoms): 95 to 744 s each on 16 vCPUs (AMD EPYC, Intel Xeon).", "HSE06 single point, 4 runs (161 atoms): 447 to 603 s each on 16 vCPUs (AMD EPYC, Intel Xeon)."]}